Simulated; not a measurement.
{"formula": "YScGa2", "space_group": "Amm2", "property": "magnetic ground state among collinear orders", "method": {"name": "r²SCAN", "program": "dft", "known_error": "On metals with no moment on V to Ni or in an f shell in our tests, it told rightly whether a magnet has a net moment or is an antiferromagnet in 4 of 7, gave moments to 7 of 18 that have no magnetic order, and made weak magnets' moments several times too large. Its competing phases and elements may have used any of our builds. Put on one zero, their energies agreed within 0.13 meV per atom in nine of ten, but about one magnetic run in fifty ended in another state."}, "notes": ["The moments are spins alone, and a site's is that within a sphere whose radius is about 0.4 of its atom's shortest bond.", "The polarisation is averaged over about 0.1 eV."], "caution": "Some of these results are doubtful; see the notes after them.", "structure": {"cell": {"a": 3.981, "b": 4.186, "c": 10.551}, "sites": [["Y", "2a", 0, 0, 0], ["Sc", "2b", 0.5, 0, 0.2762], ["Ga", "2a", 0, 0, 0.7199], ["Ga", "2b", 0.5, 0, 0.5676]], "relaxed_in": "r²SCAN", "starting_structure": "a calculated one from the Open Quantum Materials Database"}, "values": {"magnetic_order": "ferromagnetic", "kind_of_order_is_decided_in_this_method": false, "net_moment_μB_per_formula_unit": 0.39, "magnetisation_T": 0.052, "site_moments_μB": {"Y": 0.06, "Sc": 0.12}, "spin_polarisation_at_fermi_level_percent": 32, "list_of_orders": [{"order": "parallel spins", "energy_meV_per_magnetic_atom": 0}, {"order": "no moments", "energy_meV_per_magnetic_atom": 4.9}]}, "ground_state": {"method": "r²SCAN", "program": "dft", "energy_above_hull_meV_per_atom": 31}, "notes_on_the_results": {"notes": ["By their coarse meshes of k-points, the list's energies can be several meV off.", "The magnetic order is undecided, since a rougher run with opposed spins, which are slight within the atomic spheres, ended near or below parallel spins and wasn't followed up. The values are for the lowest of the other states. DFT often gives a metal weak moments that the real one lacks, so this one's may not be real.", "No state is clearly lower than this one, of those found from six collinear starts. The list's distances and energies, per Sc, are from rougher runs with fewer k-points, on the structure relaxed from parallel spins. With the two compared states relaxed and with the full k-points, the best other state lies 6.5 meV per Sc higher. One rougher run, whose opposed spins are slight within the atomic spheres, ended 3.5 meV per Sc above parallel spins, and isn't counted among the other states. So parallel spins may lead by less or not at all."]}}